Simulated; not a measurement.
{"material": "bilayer RhBr₃", "family": "bilayers of layered halides, oxides and other crystals", "design": {"layer": "RhBr3"}, "joint": "bilayer RhBr₃", "method": "Two layers in vacuum, at 0 K, with their atoms and lattice relaxed in r²SCAN+rVV10 (PAW, 500 eV, and 700 eV for the lattice). They are also pressed up to 1.2 Å closer and relaxed again, and the lower minimum is kept. Stiffnesses are those between the layers' centres of mass, with each plane of atoms free to move as a whole, and that for shear is the mean of two directions. The parted layers keep the joint's lattice. Where a crystal has two unlike gaps that alternate, only one is calculated. Band gaps are found on a k-mesh, where any spin–orbit shift is r²SCAN's, and any shift to HSE06 is interpolated from a mesh that may be coarser. Energies and forces have no spin–orbit coupling or dipole correction. No other stacking, magnetic order or charge-density wave is sought.", "check_against_measurements": {"summary": "The gap was compared with those of 43 bulk crystals (Crystallography Open Database), 36 of them with halogens outermost. On the 40 that gave a value it was 0.02 Å too wide on average, and 0.11 Å off in a change between two of them, against 1.0 Å for predicting none. Only three had gaps under 2 Å, which came out about 0.16 Å too narrow, and without them the error is 0.09 Å against 0.46. All but one had at most 8 atoms in a layer's cell, as only half of the list does. The comparison leaves out hydroxides, which are unchecked, and five layers with pnictogens outermost that had been compared earlier, one of which was 1.1 Å wider than its bulk crystal. The stiffnesses were compared with 13 crystals' each, nearly all from a bulk crystal's elastic constants or vibrations, which needn't be a bilayer's. A change in the shear stiffness was off by a factor of 2.3, against 2.7 for predicting none, and one in the normal stiffness by a factor of 2.6, which is no better than predicting none. Without that same pnictogen the factors are 1.5 and 1.9. The work of separation is unchecked.", "properties": {"gap between the layers": {"bar": "met", "least_change_taken_as_resolved": "0.35 Å"}}, "failed": {"normal stiffness": "an error in a change of 0.96 in the logarithm, against a bar of 0.25 and 0.88 for predicting no change"}}, "start": "The layers began as they lie in a library's structure of the crystal, in space group 12, which a learned potential had relaxed. Their gap began at 3.50 Å. Once relaxed, they were pressed 1.2 Å closer and relaxed again, which led to the same energy, within 0.002 J/m².", "spins": "The calculation has no spin polarisation, since parallel spins didn't lower the energy of one layer, as it began, by over 5 meV a cell.", "k_mesh": [10, 10], "values": {"normal_stiffness_GPa_per_nm": 48.8, "breathing_mode_per_cm": 28.8, "breathing_mode_share_of_rigid_motion": 1.0, "shear_stiffness_GPa_per_nm": 11.0, "shear_modes_per_cm": [13.3, 14.0], "gap_between_outermost_nuclei_angstrom": 3.215, "nearest_atoms": "Br–Br", "nearest_distance_angstrom": 3.78, "work_of_separation_J_per_m2": 0.229, "rigid_pull_angstrom_and_J_per_m2": [[-0.352, 0.0461], [-0.172, 0.009], [0.008, 0.0], [0.188, 0.0073], [0.368, 0.0233], [0.548, 0.0429], [0.728, 0.0634], [0.908, 0.0831], [1.088, 0.1011]], "one_layer_as_it_lies_in_the_joint": {"method": "HSE06 plus r²SCAN's spin–orbit shift", "band_gap_eV": 2.89}, "bilayer": {"method": "HSE06 plus r²SCAN's spin–orbit shift", "band_gap_eV": 2.7}}, "structure_before_relaxing": {"lattice_angstrom": [[6.4504, 0.0, 0.0], [-3.2238, 5.587, 0.0], [0.0, 0.0, 25.92]], "symbols": ["Rh", "Rh", "Br", "Br", "Br", "Br", "Br", "Br", "Rh", "Rh", "Br", "Br", "Br", "Br", "Br", "Br"], "positions_angstrom": [[-1.611, 4.656, 9.807], [4.838, 0.931, 9.807], [3.901, 2.791, 8.416], [2.759, 0.814, 11.198], [0.468, 4.773, 8.416], [0.464, 0.803, 8.407], [-0.674, 2.796, 11.198], [2.763, 4.784, 11.208], [2.646, 0.858, 16.113], [-0.58, 2.72, 16.113], [-1.516, 4.58, 14.722], [3.792, 2.603, 17.504], [4.725, 0.975, 14.722], [1.497, 2.592, 14.712], [0.359, 4.585, 17.504], [0.569, 0.986, 17.513]], "layer": [0, 0, 0, 0, 0, 0, 0, 0, 1, 1, 1, 1, 1, 1, 1, 1]}, "structure": {"lattice_angstrom": [[6.2954, -0.0003, 0.0], [-3.1465, 5.4527, 0.0], [0.0, 0.0, 25.92]], "symbols": ["Rh", "Rh", "Br", "Br", "Br", "Br", "Br", "Br", "Rh", "Rh", "Br", "Br", "Br", "Br", "Br", "Br"], "positions_angstrom": [[-1.564, 4.561, 9.934], [4.732, 0.925, 9.934], [3.788, 2.741, 8.526], [2.683, 0.837, 11.336], [0.481, 4.651, 8.526], [0.481, 0.832, 8.523], [-0.616, 2.743, 11.336], [2.686, 4.651, 11.348], [2.572, 0.821, 15.978], [-0.574, 2.638, 15.978], [-1.522, 4.456, 14.576], [3.676, 2.548, 17.386], [4.62, 0.908, 14.576], [1.471, 2.547, 14.564], [0.369, 4.458, 17.386], [0.528, 0.913, 17.389]], "layer": [0, 0, 0, 0, 0, 0, 0, 0, 1, 1, 1, 1, 1, 1, 1, 1]}, "run_times": ["r²SCAN+rVV10 single points, 2 runs (8 atoms): 9 to 22 s each on 16 vCPUs (AMD EPYC).", "r²SCAN+rVV10 relaxation of the lattice in the DFT code, 2 runs (16 atoms): 134 to 358 s each on 16 vCPUs (AMD EPYC, Intel Xeon).", "r²SCAN+rVV10 relaxation, 3 runs (8 to 16 atoms): 15 to 84 s each on 16 vCPUs (AMD EPYC, Intel Xeon).", "r²SCAN+rVV10 single points, 7 runs (16 atoms): 35 to 393 s each on 16 vCPUs (AMD EPYC, Intel Xeon).", "r²SCAN+rVV10 band edges, 4 runs (8 to 16 atoms): 10 to 41 s each on 16 vCPUs (AMD EPYC, Intel Xeon).", "r²SCAN spin–orbit band edges (8 atoms): 94 s on 16 vCPUs (Intel Xeon).", "HSE06 band edges, 2 runs (8 to 16 atoms): 55 to 126 s each on 16 vCPUs (AMD EPYC, Intel Xeon).", "r²SCAN spin–orbit band edges (16 atoms): 105 s on 60 vCPUs (Intel Xeon)."]}